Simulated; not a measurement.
{"formula": "Ge", "crystal": "Ge", "space_group": "Fd-3m", "property": "how much a point defect lowers the lattice thermal conductivity", "of": {"defect": "Ir on Ge's site", "site": "8a (0.125, 0.125, 0.125)", "charge": -1, "unpaired_electrons": 0, "guest's_distance_from_that_site_in_r²SCAN_Å": 0.18, "masses_amu": {"Ir": 192.2, "Ge": 72.6}, "1e20_per_cm3_as_percent_of_the_atoms": 0.23}, "series": ["Defects on Ge's site in Ge, at a charge of −1, as scatterers of heat", "Ir on Ge's site in Ge, at each charge, as a scatterer of heat", "Ir on Ge's site in different crystals, at a charge of −1, as a scatterer of heat"], "method": {"programs": "VASP 6.6.1 for the forces, phono3py 4.13 for three-phonon scattering and the Boltzmann equation, FourPhonon 1.3 for four-phonon scattering, and our own scripts for the sum over the three lowest branches, isotope scattering (by Tamura's formula), relaxations, force constants and T-matrix", "steps": ["The defect's spin and starting structure were taken from a separate search of ours in VASP, among several structures. By that search's energies in r²SCAN, set against HSE06's band edges, this is its stable charge for Fermi levels from 0.44 to 0.76 eV above the valence-band top, in a gap of 0.76 eV.", "It was relaxed in r²SCAN in supercells of 64 and 216 sites, and from r²SCAN's structure in HSE06 and in PBEsol in 64, each at that method's own lattice constants, in a uniform background charge. Since one k-point can distort a defect in the small supercell, r²SCAN relaxed it there with 4 symmetric ones, and the force that one alone then leaves was taken out of the other two methods' relaxations. Its distances and stretching constants are given for the large supercell in r²SCAN, and for the small one in the other two.", "In each of those, force constants were calculated for the guest and its first neighbours, and for any far-moved or spin-bearing atoms and their neighbours, by moves of ±0.02 Å, with symmetry used for equivalent atoms. In r²SCAN's small supercell that was done for the nearest 17 atoms, out to about the second neighbours, and every method takes the outer ones' part from there. HSE06 and PBEsol take the change from the small supercell to the large one from r²SCAN. Further out, to about 11 Å, the change in the force constants comes from the defect's strain and the pure crystal's third-order constants.", "Each phonon's rate of scattering is the T-matrix's, which holds to all orders for one defect in an endless crystal (after Mingo and others, 2010). It's averaged over the defect's orientations, multiplied by the concentration, and added to the phonon's other rates. A rate that is given for a frequency is a weighted mean over the phonons within about 12% of it, each scaled to it as the fourth power (or within about 20% and as the square, for the pure crystal's). So near a sharp resonance it can be far from the rate at that very frequency. Mass and bonds interfere, so their separate parts don't add up to the whole. A resonance here is a frequency at which one scattering channel's phase shift rises through an odd multiple of π/2, where that channel scatters as strongly as it can. It may be sharp or very broad, and is counted only if the shift goes on by at least 0.1π before it falls back. The shifts are found with the crystal's spectrum smoothed over about 0.2% of its highest frequency, so a resonance that needs a sharper feature of that spectrum, such as a flat band's edge, isn't counted. In 200 tests on coarser grids of frequencies and wavevectors, 96% gave the same result within 3%. In the others the lowest resonance moved by up to 60%, or was found on only one grid.", "The pure crystal was relaxed in each method, at 0 K and with no thermal expansion. HSE06's was relaxed in r²SCAN with the hybrid's change in the forces and stress added, as found in a supercell of 64 atoms.", "Its harmonic force constants come from moving each atom by ±0.02 Å, in r²SCAN in a supercell of 216 atoms. HSE06's and PBEsol's are those, plus the method's own difference from r²SCAN in 64 atoms. Each supercell has one k-point, away from Γ, and a cutoff of 420 eV. The host's Ge has its d shell in the PAW core.", "Its third- and fourth-order constants were fitted to the forces in small, randomly shaken supercells, in r²SCAN and in PBEsol. HSE06 has no fit of its own. It takes r²SCAN's, with the third order multiplied by 1.01, the ratio of the two methods' cubic forces in one shaken supercell.", "The conductivity is the lattice's alone, with three-phonon, four-phonon and natural isotope scattering, and is a mean over directions unless one is named. Relaxation times were summed over a mesh of 29,791 wavevectors, except in the three lowest branches, which our own script summed over 6,000 distinct ones that crowd towards Γ. There the three- and four-phonon rates are interpolated, with the three-phonon ones near Γ calculated on meshes two and four times as fine. For longer waves than were calculated, both are taken to fall as the square of the frequency. What the full solution of the Boltzmann equation adds to the relaxation times' result was taken from a mesh of 9,261 wavevectors, and the tunnelling between branches was added."], "known_error": "This method missed our pass mark against measurements at 300 K. For 11 impurities that give few free carriers, r²SCAN's added thermal resistivity is typically off by a factor of 1.6, either way, where the mark was 1.5. The worst three are off by 2.5 to 3, and the conductivity itself typically by 22%. Of 21 pairs of their samples that differ clearly, 15 are in the right order. A twelfth impurity gave no result. It's much worse for dopants that give free carriers. For five in Si, 3C-SiC and GaN, the measured added resistivity is typically four times r²SCAN's, and can be far more, probably because the carriers' own scattering is left out. So these values aren't those of a crystal with that many free carriers. The change in the force constants is cut off beyond the nearest atoms, in every method alike. Against r²SCAN's own forces for a frozen sound wave, on ten dopants, that put the bonds' part of the scattering off by about 10% in the middle of the acoustic band, and by a typical factor of 1.5 (2.7 at worst) at the lowest frequencies tested, either way. Against published calculations of 12 defects, r²SCAN's added resistivity is within 40% for nine. For three shallow dopants it's about two to four times smaller than theirs, which we haven't explained."}, "results": {"r²SCAN": {"mean_conductivity_at_300_K_without_free_carriers_W_per_m_K": {"pure": 57.9, "1e17 per cm³": 56.8, "1e18 per cm³": 52.5, "1e19 per cm³": 40.0, "1e20 per cm³": 18.8, "1e21 per cm³": 4.9}, "defects_per_cm3_that_lower_it_by": {"a tenth": 1.1e+18, "half": 3.4e+19}, "with_1e20_defects_per_cm3": {"fall_at_300_K_percent": 68, "added_thermal_resistivity_at_300_K_m_K_per_kW": 36, "conductivity_at_300_K_with_part_of_the_scattering_W_per_m_K": {"the change of mass alone": 37.9, "the change of the bonds alone": 22.2}, "other_conductivities_W_per_m_K": {"at 200 K": {"pure": 90.7, "with_defects": 23.0}, "at 400 K": {"pure": 42.4, "with_defects": 16.0}, "at 600 K": {"pure": 27.0, "with_defects": 12.4}, "with boundaries that limit free paths to 20 nm, at 300 K": {"pure": 8.64, "with_defects": 6.21}, "with boundaries that limit free paths to 100 nm, at 300 K": {"pure": 19.9, "with_defects": 10.7}, "with boundaries that limit free paths to 1000 nm, at 300 K": {"pure": 37.5, "with_defects": 14.2}}, "below_which_half_of_the_heat_is_carried_by_relaxation_times_at_300_K": {"frequency_THz": {"pure": 1.7}, "free_path_nm": {"pure": 270}}, "mean_scattering_rates_of_phonons_at_300_K_per_ns": {"0.5 THz": {"by_the_defects": 2.1, "by_their_mass_alone": 0.032, "by_their_bonds_alone": 1.9, "in_the_pure_crystal": 0.72}, "1 THz": {"by_the_defects": 490, "by_their_mass_alone": 0.74, "by_their_bonds_alone": 530, "in_the_pure_crystal": 3.2}, "1.5 THz": {"by_the_defects": 41, "by_their_mass_alone": 10, "by_their_bonds_alone": 40, "in_the_pure_crystal": 8.7}, "2 THz": {"by_the_defects": 84, "by_their_mass_alone": 63, "by_their_bonds_alone": 44, "in_the_pure_crystal": 21}, "3 THz": {"by_the_defects": 67, "by_their_mass_alone": 23, "by_their_bonds_alone": 60, "in_the_pure_crystal": 58}, "4 THz": {"by_the_defects": 23, "by_their_mass_alone": 9.3, "by_their_bonds_alone": 13, "in_the_pure_crystal": 55}}}, "lowest_resonance": {"frequency_THz": 0.94}, "the_guest's_neighbours": [{"to": "3 Ge", "distance_Å": 2.35, "stretching_constant_eV_per_Å2": 11.1}, {"to": "1 Ge", "distance_Å": 2.37, "stretching_constant_eV_per_Å2": 10.8}], "Ge's_neighbours_in_the_pure_crystal": [{"to": "4 Ge", "distance_Å": 2.46, "stretching_constant_eV_per_Å2": 6.8}], "principal_stiffnesses_against_moving_that_atom_alone_eV_per_Å2": {"Ir": [16.6, 16.6, 21.5], "Ge in the pure crystal": [11.7, 11.7, 11.7]}}, "HSE06": {"no_result": "By the symmetry of its structure in HSE06, some of the guest's principal stiffnesses should be equal, but they came out 27% apart. So the force constants that HSE06 takes from r²SCAN don't fit that structure, and no values are given."}, "PBEsol": {"no_result": "By the symmetry of its structure in PBEsol, some of the guest's principal stiffnesses should be equal, but they came out 27% apart. So the force constants that PBEsol takes from r²SCAN don't fit that structure, and no values are given."}}, "agreement": "Fewer than two methods gave a result, so there's nothing to compare.", "structure": {"host": {"cell_in_Å": {"r²SCAN": {"a": 5.68}, "HSE06": {"a": 5.675}, "PBEsol": {"a": 5.701}}, "sites_in_r²SCAN": [["Ge", "8a", 0.125, 0.125, 0.125]], "origin_choice": 2, "starting_structure": "a measured one from the Crystallography Open Database"}, "the_guest's_place_in_r²SCAN_as_fractions_of_the_cell": [0.107, 0.143, 0.143], "nearby_atoms_in_r²SCAN_in_Å_from_the_guest_with_x_along_a_and_y_in_the_plane_of_a_and_b": [["Ir", 0.0, 0.0, 0.0], ["Ge", 1.46, -1.46, 1.13], ["Ge", 1.46, 1.13, -1.46], ["Ge", -1.13, -1.46, -1.46], ["Ge", -1.37, 1.37, 1.37], ["Ge", 0.06, 2.77, 2.77], ["Ge", -2.77, -0.06, 2.77], ["Ge", -2.77, 2.77, -0.06], ["Ge", -2.68, -2.89, -0.11], ["Ge", 2.89, 2.68, -0.11], ["Ge", 0.11, 2.68, -2.89], ["Ge", -2.68, -0.11, -2.89], ["Ge", 0.11, -2.89, 2.68], ["Ge", 2.89, -0.11, 2.68], ["Ge", 0.11, -2.95, -2.96], ["Ge", 2.96, -0.11, -2.95], ["Ge", 2.96, -2.95, -0.11]]}, "notes": {"on all the methods": ["These values are for this defect alone, spread at random, with no clusters or precipitates. The higher concentrations may be far more than the crystal can dissolve.", "A charged defect comes with free carriers or with other defects that balance its charge, and their own scattering is left out, as is any heat that carriers conduct. For a shallow dopant, the free carriers can scatter more than the dopant does.", "Spin–orbit coupling is left out.", "In r²SCAN, the added resistivity at 1e20 per cm³ changes by 2.2% without the finest mesh of wavevectors, by relaxation times, and by 4.1% if the second neighbours' own force constants come from the strain alone.", "The pure crystal's band gap closes, or nearly so, at Γ in PBEsol. The supercells' k-points avoid Γ, and have a gap.", "The pure crystal's own force constants and scattering rates were calculated once beforehand, in 178 core-hours, which the runs below leave out.", "VASP prints its BRMIX warning once in a charged cell's first, rough run, since that starts from neutral atoms' density. That one is harmless."]}, "run_times": ["r²SCAN relaxation in VASP, 2 runs (64 to 216 atoms): 545 to 1,058 s each on 32 vCPUs (AMD EPYC).", "r²SCAN relaxation in VASP (64 atoms): 57 s on 16 vCPUs (AMD EPYC).", "r²SCAN force constants in VASP, 3 runs (64 atoms): 486 to 5,638 s each on 16 vCPUs (AMD EPYC).", "the change in the force constants, and the supercell's stability, 7 runs: 1 to 2 s each on 4 vCPUs (AMD EPYC, Intel Xeon).", "r²SCAN force constants in VASP, 3 runs (216 atoms): 1,193 to 1,620 s each on 32 vCPUs (AMD EPYC, Intel Xeon).", "the T-matrix, and the Boltzmann equation in phono3py, 3 runs: 277 to 366 s each on 16 vCPUs (AMD EPYC, Intel Xeon).", "the scattering's phase shifts, for any resonances, 3 runs: 56 to 87 s each on 16 vCPUs (AMD EPYC, Intel Xeon).", "HSE06 relaxation in VASP, 2 runs (64 atoms): 397 to 629 s each on 16 vCPUs (AMD EPYC).", "HSE06 force constants in VASP, 2 runs (64 atoms): 1,455 to 1,965 s each on 16 vCPUs (AMD EPYC, Intel Xeon).", "PBEsol relaxation in VASP, 2 runs (64 atoms): 132 to 167 s each on 16 vCPUs (Intel Xeon).", "PBEsol force constants in VASP, 2 runs (64 atoms): 261 to 325 s each on 16 vCPUs (AMD EPYC, Intel Xeon)."]}